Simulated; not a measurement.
{"formula": "HgNpO2(TeO3)2", "space_group": "C2/m", "property": "refractive index and optical absorption", "method": {"name": "r²SCAN+rVV10 by independent particles, moved to HSE06's gap, without excitons, local fields, phonons or spin–orbit coupling", "program": "dft", "known_error": "We have no test on magnets, and in our tests on 54 other crystals with direct gaps over 1.2 eV, it missed the refractive index measured below the gap by 3% on average."}, "notes": ["Spin–orbit coupling, which is left out, splits a partly filled f shell, and may change the gap and this spectrum markedly.", "The onsets share the error of HSE06's gap. We have no test on such magnets, and in our tests on four magnetic dioxides of actinides HSE06 missed the measured gap by 0.3 eV on average.", "The remaining notes are on the crystal's structure and ground state.", "A partly filled 5f shell has several states in r²SCAN, and a calculation can end in one that is up to 0.1 eV per atom above the lowest, with another gap and another ranking of the magnetic orders.", "The ground state's moments on neptunium are the spins alone, without the orbital moments that spin–orbit coupling brings. The real moments on neptunium, and their order, may be quite different, or they may vanish.", "r²SCAN puts the filled 5f levels of neptunium too high and the empty ones too low, so the real gap may be much wider than r²SCAN's, as it was by 1.5 to 2 eV in our tests of three dioxides.", "With spin–orbit coupling a gap in r²SCAN+rVV10 is usually too narrow, so it needn't be nearer the real one than the gap without.", "r²SCAN+rVV10 can choose the wrong magnetic order, or give one to a crystal that really has none."], "caution": "The crystal's structure or ground state is in some doubt; see the notes after the results.", "values": {"refractive_index_at_long_wavelengths": 2.01, "electronic_permittivity": 4.06, "refractive_index_at_589_nm": 2.06, "refractive_index_at_589_nm_by_polarisation": {"nearly perpendicular to the bc plane": 2.02, "along b": 2.03, "at 7° from c": 2.12}, "birefringence_at_long_wavelengths": 0.095, "birefringence_at_589_nm": 0.094, "abbe_number": 33, "onset_of_direct_absorption_at_1_per_μm_eV": 4.51, "onset_above_band_gap_eV": 1.0, "onset_of_direct_absorption_at_10_per_μm_eV": 5.13, "direct_absorption_at_589_nm_per_μm": 0, "efficiency_of_an_ideal_solar_cell_0.5_μm_thick_by_direct_absorption_percent": 0.0}, "structure": {"cell": {"a": 12.505, "b": 5.887, "c": 5.469, "beta": 112.15}, "sites": [["Hg", "2a", 0, 0, 0], ["Np", "2d", 0, 0.5, 0.5], ["Te", "4i", 0.216, 0, 0.7071], ["O", "4i", 0.1624, 0, 0.9879], ["O", "4i", 0.4356, 0, 0.1489], ["O", "8j", 0.1234, 0.2285, 0.4867]], "relaxed_in": "r²SCAN+rVV10", "starting_structure": "a calculated one from the Alexandria database"}, "ground_state": {"method": "r²SCAN+rVV10", "program": "dft", "energy_above_hull_meV_per_atom": 8, "magnetic_order": "antiferromagnetic", "kind_of_order_is_decided_in_this_method": false}, "notes_on_the_results": {"notes": ["Every transition is moved up by 2.14 eV, which makes the least direct gap 3.64 eV, as in HSE06. The band gap in HSE06 is 3.51 eV, and without phonons nothing is absorbed between the two.", "The transition across r²SCAN+rVV10's least direct gap is forbidden or nearly so: its Kane energy 2|p|²/m is under 0.01 eV. The first transition at that point whose mean Kane energy is 1 eV or more lies 2.93 eV higher.", "Direct absorption that is under 1 per μm, but can still matter in a thick piece, begins at the least direct gap of 3.64 eV.", "Some polarisation reaches 1 per μm at 4.49 eV, and at 4.69 eV all of them do, a spread of 0.20 eV. The first polarisation lies at 53° from c and the last at 23° from a, 83° apart.", "Up to 11 eV, the mean ε₂, smoothed by 0.1 eV, has peaks of 3.6 at 6.3 eV and 5.3 at 8.4 eV.", "The shift exceeds the gap that it corrects, so the strength of the absorption near the edge is uncertain. Where that absorption is strong, the index is uncertain too, even at long wavelengths. In a magnet one shift for all transitions is crude, and those within an ion's own shell, which colour many such crystals, are missing. Local fields would lower the index and the absorption most for light polarised perpendicular to its layers. In our tests on four layered semiconductors, that index less the one within the layers was 0.2 to 0.6 too high, so a large birefringence may be half the real one, and a small one many times too small or of the wrong sign. With Np, spin–orbit coupling could lower the edge by anything from almost nothing to about 1.2 eV, and no value from this spectrum is corrected for that. If p, d or f levels of Hg, Np and Te form a band edge, spin–orbit coupling mixes them, which can brighten a weak or forbidden transition, though not one that parity forbids, and can shrink the spread between polarisations. r²SCAN+rVV10 misplaces the f levels of Np, so the transitions from or to them are unreliable.", "The remaining notes are on the crystal's structure and ground state.", "The magnetic order is undecided, since the lowest states are too close to rank with confidence."]}, "run_times": {"this_property": ["HSE06 single point with band energies, 2 runs (24 atoms, 24 k-points, bands at 3 k-points, spin-polarised): 7.0 to 13 min each on 16 vCPUs (Intel Xeon).", "PBEsol+U single point, 2 runs (24 atoms, 15 k-points, spin-polarised): 41 to 47 s each on 4 vCPUs (Intel Xeon).", "PBEsol+U search for the lowest filling of the orbitals (24 atoms, 15 k-points, spin-polarised, light settings): 1.8 min on 4 vCPUs (Intel Xeon).", "r²SCAN+rVV10 single point with independent-particle optics, 2 runs (24 atoms, 120 k-points, spin-polarised): 92 s (1 k-point for the optics, 60 empty bands) and 19 min (102 empty bands, k·p interpolation between the k-points) on 16 vCPUs (Intel Xeon).", "Together these used 11 vCPU-hours."]}}